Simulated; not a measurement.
{"formula": "Ca5CoO6", "space_group": "C2/m", "property": "effective masses", "method": {"name": "r²SCAN+U without spin–orbit coupling or phonons, as the bare bands' conductivity masses, averaged over each edge's carriers at 300 K", "program": "The DFT code and BoltzTraP2 26.3.1"}, "notes": ["A carrier's mass is the harmonic mean over directions.", "The distance to the next band is the least at one k-point, among the states within 0.1 eV of the edge.", "A density-of-states mass is that of one band with both spins which would hold as many carriers.", "The moments are held in their order, which a real crystal may have lost at 300 K. Another order, even of nearly the same energy, can halve or double a heavy mass.", "These masses can depend strongly on the U, and with the same U two codes differed by a quarter in one of our tests. Real carriers in such a crystal may hop as small polarons, which are left out.", "Coordinates of k are in the reciprocal axes of the conventional cell.", "The remaining notes are on the crystal's structure and ground state.", "In our tests on oxides, the gap in r²SCAN with a U missed measured ones by 0.5 eV on average, and was about as often too wide as too narrow.", "r²SCAN+U can choose the wrong magnetic order, or give one to a crystal that really has none."], "caution": "Some of these results are doubtful; see the notes after them.", "structure": {"cell": {"a": 5.76, "b": 10.001, "c": 5.757, "beta": 109.44}, "sites": [["Ca", "2a", 0, 0, 0], ["Ca", "4g", 0, 0.3361, 0], ["Ca", "4h", 0, 0.1675, 0.5], ["Co", "2d", 0, 0.5, 0.5], ["O", "4i", 0.2593, 0, 0.7417], ["O", "8j", 0.2434, 0.3385, 0.7457]], "relaxed_in": "r²SCAN+U (U = 2.3 eV on Co)", "starting_structure": "a calculated one from the Alexandria database"}, "values": {"electron_mass_mₑ": 5.0, "electron_masses_by_direction_mₑ": {"along a": 3.5, "normal to the ab plane": 5.0, "along b": 9.0}, "electron_density_of_states_mass_mₑ": 5.2, "effective_density_of_conduction_states_at_300_K_per_cm3": 3e+20, "conduction_bottom_at": "near k = (0.6, 0, −0.47)", "distance_to_the_next_conduction_band_of_its_spin_eV": 0.93, "distance_to_the_conduction_bottom_of_the_other_spin_eV": 1.12, "hole_mass_mₑ": 3.4, "hole_masses_by_direction_mₑ": {"at 17° from c": 2.0, "at 17° from the normal to the bc plane": 4.9, "along b": 6.1}, "hole_density_of_states_mass_mₑ": 2.7, "effective_density_of_valence_states_at_300_K_per_cm3": 1.1e+20, "valence_top_at": "zone-boundary point k = (0, 1, 0)", "distance_to_the_next_valence_band_of_its_spin_eV": 0.13, "distance_to_the_valence_top_of_the_other_spin_eV": 0.12}, "ground_state": {"method": "r²SCAN+U", "program": "dft", "energy_above_hull_meV_per_atom": 39, "magnetic_order": "ferromagnetic", "kind_of_order_is_decided_in_this_method": false}, "notes_on_the_results": {"notes": ["The remaining notes are on the crystal's structure and ground state.", "The magnetic order is undecided, since the lowest states are too close to rank with confidence.", "The gap depends on the order: in r²SCAN+U and on the same k-points, another state, with opposed spins and no net moment, has a gap that is 0.14 eV wider."], "on_the_method": {"known_error": "We have no test on magnets or on bands as narrow as its electrons' and holes', whose masses depend strongly on the functional and the U, and whose real carriers often hop as small polarons."}}, "run_times": {"this_property": ["r²SCAN+U single point with band energies, 6 runs (12 atoms, 294 k-points, spin-polarised): from 14 s (bands at 1 k-point) to 35 s (bands at 293 k-points) on 16 vCPUs (AMD EPYC), summing to 2.4 min.", "BoltzTraP2, band interpolation and Boltzmann transport (12 atoms, 11 bands, 492 irreducible k-points): 12 s on 4 vCPUs (AMD EPYC).", "Together these used 39 vCPU-minutes."]}}